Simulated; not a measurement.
{"formula": "AlCr2VO6", "space_group": "R3", "property": "dielectric response", "method": {"name": "r²SCAN+U (U = 1 eV on Cr and 1 eV on V) finite displacements for the vibrations and the Born charges, by forces and Berry phases, and HSE06 perturbation theory for the electronic permittivity, at 0 K, in its magnetic order", "program": "dft", "known_error": "In our tests of this method on magnetic insulators in which HSE06 gave a value, most of them with a U, the electronic permittivity was typically 5% from the measured one (12 crystals, whose mean errors reached 10%), and the static one typically 7% (15, many measured at room temperature, whose mean errors reached 21%)."}, "notes": ["Perturbation theory here doesn't take r²SCAN with spin, so the electronic permittivity is HSE06's, on the same structure.", "The indices and the reflectance, at normal incidence, hold well below the gap and above the vibrations, and the polarisability is by Clausius and Mossotti's relation. A single permittivity is a mean over directions, and the single index and the reflectance follow from the mean electronic permittivity. The principal indices are listed lowest first, and the birefringence is their spread.", "Tensors have x along a and y in the plane of a and b, and a Born tensor is that of the atom at its site's listed position, with a row for each direction of the field. An element's sites are numbered in the structure's order.", "The listed frequencies are harmonic, at Γ and transverse, with each degenerate set given once. Stability away from Γ wasn't calculated.", "The static permittivity is for a cell that keeps its shape, so it leaves out any part from a piezoelectric strain.", "The remaining notes are on the crystal's structure and ground state.", "In our tests on oxides, the gap in r²SCAN with a U missed measured ones by 0.5 eV on average, and was about as often too wide as too narrow.", "r²SCAN+U can choose the wrong magnetic order, or give one to a crystal that really has none."], "caution": "The crystal's structure or ground state is in some doubt; see the notes after the results.", "values": {"static_permittivity": 12.0, "electronic_permittivity": 4.76, "ionic_permittivity": 7.2, "refractive_index": 2.18, "principal_refractive_indices": [2.171, 2.186, 2.186], "birefringence": 0.014, "reflectance_below_the_gap": 0.138, "electronic_polarisability_Å3_per_formula_unit": 12.6, "static_permittivity_tensor": [[11.8, 0, 0], [0, 11.8, 0], [0, 0, 12.3]], "electronic_permittivity_tensor": [[4.78, 0, 0], [0, 4.78, 0], [0, 0, 4.71]], "born_charges_e": [{"site": "Al", "mean": 3.27, "tensor": [[3.28, -0.2, 0], [0.2, 3.28, 0], [0, 0, 3.26]]}, {"site": "Cr1", "mean": 3.37, "tensor": [[3.46, 0.06, 0], [-0.06, 3.46, 0], [0, 0, 3.19]]}, {"site": "Cr2", "mean": 3.24, "tensor": [[3.25, -0.16, 0], [0.16, 3.25, 0], [0, 0, 3.23]]}, {"site": "V", "mean": 3.51, "tensor": [[3.47, 0.23, 0], [-0.23, 3.47, 0], [0, 0, 3.6]]}, {"site": "O1", "mean": -2.31, "tensor": [[-2.45, 0.19, -0.6], [0.23, -2.34, -0.55], [-0.55, -0.65, -2.15]]}, {"site": "O2", "mean": -2.15, "tensor": [[-1.77, -0.12, 0.21], [-0.2, -2.42, -0.54], [0.44, -0.66, -2.28]]}], "infrared_active_frequencies_cm-1": [253, 294, 314, 326, 340, 380, 384, 428, 448, 475, 490, 524, 530, 575, 607, 638, 648, 701], "permittivity_that_each_adds": [0.04, 0.43, 0.02, 0.11, 0.21, 0.98, 0.69, 0.56, 0.01, 0.0, 0.45, 1.34, 1.86, 0.02, 0.45, 0.01, 0.02, 0.0], "other_optical_frequencies_cm-1": [], "highest_polar_longitudinal_frequency_cm-1": 779}, "structure": {"cell": {"a": 4.936, "c": 13.55}, "sites": [["Al", "3a", 0, 0, 0], ["Cr", "3a", 0, 0, 0.1987], ["Cr", "3a", 0, 0, 0.6984], ["V", "3a", 0, 0, 0.4999], ["O", "9b", -0.0002, 0.7016, 0.0981], ["O", "9b", 0.0133, 0.3603, 0.2693]], "relaxed_in": "r²SCAN+U (U = 1 eV on Cr and 1 eV on V)", "starting_structure": "a calculated one from the Alexandria database"}, "ground_state": {"method": "r²SCAN+U", "program": "dft", "energy_above_hull_meV_per_atom": 17, "magnetic_order": "ferrimagnetic", "kind_of_order_is_decided_in_this_method": false}, "notes_on_the_results": {"notes": ["Of the 7.20 that the ions add to the mean permittivity, 1.86 comes from the vibration at 530 cm⁻¹ (kinetic energy 81% O and 11% Al), 1.34 from that at 524 cm⁻¹ (81% O and 11% Cr) and 0.98 from that at 380 cm⁻¹ (79% O and 15% Cr). The lowest vibration that adds 0.1 or more is at 294 cm⁻¹ (47% V, 39% Cr and 12% O), and adds 0.43. The polar vibrations' mean frequency, weighted by what each adds and taken over inverse squares, is 438 cm⁻¹.", "The lowest optical vibration's kinetic energy is 48% Cr, 38% V and 10% Al, and the highest one's 99% O.", "For comparison, the crystal was relaxed again and calculated wholly in PBEsol, with a U of 2.8 eV on Cr and 2.4 eV on V. Its volume there is 0.4% smaller. Its gap on the k-mesh is then 1.58 eV. That gives a mean electronic permittivity of 5.94 and a static one of 12.9, with the lowest vibration at 255 cm⁻¹. That relaxation, and any run in PBEsol with phonons or Berry phases, count in this record's times, but not in its values.", "The remaining notes are on the crystal's structure and ground state.", "The magnetic order is undecided, since the lowest states are too close to rank with confidence.", "The gap depends on the order: in r²SCAN+U and on the same k-points, another state, with opposed spins and no net moment, has a gap that is 0.08 eV narrower."]}, "run_times": {"this_property": ["r²SCAN+U finite-difference Γ-point phonons with their ground state (10 atoms, 196 k-points, spin-polarised): 3.2 min on 16 vCPUs (Intel Xeon).", "r²SCAN+U single point with Berry-phase polarisation (10 atoms, 6×6×6 k-mesh, spin-polarised): 27 s on 4 vCPUs (Intel Xeon).", "r²SCAN+U single point with Berry-phase polarisation, 20 runs (10 atoms, 6×6×6 k-mesh, spin-polarised): 15 to 36 s each on 16 vCPUs (Intel Xeon), summing to 7.4 min.", "HSE06 single point (10 atoms, 4×4×4 k-mesh, spin-polarised): 32 s on 16 vCPUs (Intel Xeon).", "HSE06 DFPT permittivity and Born charges with their ground state (10 atoms, 4×4×4 k-mesh, further k-points of its own for the field's response, spin-polarised): 2.7 min on 16 vCPUs (Intel Xeon).", "PBEsol+U single point, 5 runs (10 atoms, spin-polarised): from 4 s (4×4×4 k-mesh, light settings) to 13 s (432 k-points) on 4 vCPUs (AMD EPYC), summing to 38 s.", "PBEsol+U search for the lowest filling of the orbitals, 2 runs (10 atoms, 3×3×3 k-mesh, spin-polarised, light settings): 3 to 14 s each on 4 vCPUs (AMD EPYC).", "PBEsol+U relaxation (10 atoms, 100 k-points, spin-polarised, 5 steps): 16 s on 4 vCPUs (AMD EPYC).", "PBEsol+U single point with band energies (10 atoms, 432 k-points, bands at 141 k-points, spin-polarised): 12 s on 16 vCPUs (AMD EPYC).", "PBEsol+U single point with band energies, 2 runs (10 atoms, 432 k-points, spin-polarised): 20 s (bands at 19 k-points) and 30 s (bands at 57 k-points) on 4 vCPUs (AMD EPYC).", "PBEsol+U DFPT Γ-point phonons, permittivity and Born charges with their ground state (10 atoms, 196 k-points, further k-points of its own for the field's response, spin-polarised): 57 s on 16 vCPUs (Intel Xeon).", "Together these used 4.2 vCPU-hours."]}}